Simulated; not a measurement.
{"formula": "Rb3MgCd2F9", "space_group": "P-3m1", "property": "orbital make-up of the electronic states", "method": {"name": "r²SCAN, with Löwdin's projections of the states", "program": "our DFT code", "known_error": "In our tests on 61 crystals, our DFT code and VASP agreed within 0.05 eV on a centre and 1 point on a share nine times in ten, but another choice of orbitals often changes a share by 10 to 60% of itself, and typically moves a centre by 0.1 eV, or by 0.3 for an early metal's d and 0.7 for a metal's p."}, "notes": ["Our DFT code projects the states on free atoms' orbitals, made orthogonal by Löwdin's method, and our own script averages over energy, so counts and shares are approximate.", "A shell's centre is the mean energy of the middle 80% of its filled states, over all its element's atoms, and its marks are the means around their 10% and 90% points. Its count includes its share of the bonds, so a formally empty shell has one too.", "What a shell has below the lowest energy that is counted, as in the 2s bands of N, O and F, is left out, so its count can be short.", "In our tests against measurement (in arXiv:1505.05245 and arXiv:2007.11150), r²SCAN put the d states of Zn and Cd 1.6 to 3.2 eV too high.", "Energies are from the valence-band top, and states are counted down to −12 eV, or −17 for Rb 4p and Cd 4d. A shell may have gaps between its marks, so its centre is a mean and needn't be a level. Weight in a distant band can pull a mark far out, and the centre too.", "The shares of the highest filled and the lowest empty state are means over any states that are degenerate with them. Those within 0.3 eV can differ, since a flatter band nearby can outweigh that state.", "These states are calculated without spin–orbit coupling, which would split Rb 4p.", "The remaining notes are on the crystal's structure and ground state.", "The gap of a halide in r²SCAN is typically 25 to 35% too narrow, by our tests."], "caution": "Some of these results are doubtful; see the notes after them.", "values": {"filled_shells": {"Rb 4p": {"electrons_per_atom": 6.0, "centre_eV": -7.44, "lower_mark_eV": -7.6, "upper_mark_eV": -7.2}, "Cd 4d": {"electrons_per_atom": 9.9, "centre_eV": -4.84, "lower_mark_eV": -5.6, "upper_mark_eV": -2.3}, "F 2p": {"electrons_per_atom": 5.8, "centre_eV": -1.56, "lower_mark_eV": -3.6, "upper_mark_eV": -0.7}}, "shares_within_0.3_eV_of_the_valence_band_top_percent": {"F 2p": 76, "Cd 4d": 23, "the rest": 1}, "shares_within_0.3_eV_of_the_conduction_band_bottom_percent": {"F 2p": 5, "the rest": 95}, "shares_of_the_highest_filled_state_percent": {"F 2p": 76, "Cd 4d": 23, "the rest": 1}, "shares_of_the_lowest_empty_state_percent": {"F 2p": 3, "the rest": 97}}, "structure": {"cell": {"a": 6.053, "c": 7.436}, "sites": [["Rb", "1a", 0, 0, 0], ["Rb", "2d", "1/3", "2/3", 0.3301], ["Mg", "1b", 0, 0, 0.5], ["Cd", "2d", "1/3", "2/3", 0.8179], ["F", "3e", 0.5, 0, 0], ["F", "6i", 0.1564, 0.8436, 0.6537]], "relaxed_in": "r²SCAN", "starting_structure": "a calculated one from the Alexandria database"}, "ground_state": {"method": "r²SCAN", "program": "our DFT code", "energy_above_hull_meV_per_atom": 1, "magnetic_order": "none"}, "notes_on_the_results": {"notes": ["The highest energy at which Rb 4p holds most of the states is −7.23 eV, and the next band begins 1.40 eV above that.", "The rest of the states lies in shells that aren't named, such as most elements' outer s, or in no orbital, as between the atoms. At the conduction-band bottom it is so large that the named shells are a poor description. Most metals' empty p shells aren't projected on, so their neighbours' counts and shares take in part of that weight."]}, "run_times": {"this_property": ["Our DFT code, r²SCAN single point with density of states (15 atoms, 100 k-points, 968-point k-mesh for the density of states): 27 s on 16 vCPUs (Intel Xeon)."]}}